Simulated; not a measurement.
{"material": "amorphous La₃₉Hf₃₃Zr₂₈ oxide", "nominal_atomic_percent": {"Hf": 11.76, "La": 13.9, "O": 64.35, "Zr": 9.98}, "how_its_cells_were_made": "The learned potential PET-MAD-S 1.6 cooled 6 melts of about 100 atoms (starting temperature 4400 to 4500 K) at 98 to 99 K/ps, with its pressure corrected to DFT's, to 45% of their starting temperature, and then to 300 K in a few ps. VASP, in r²SCAN+rVV10 without spin, then relaxed each glass's atoms and volume at 0 K. Springs kept the hot anions from pairing. So fast a quench leaves more disorder than a real glass has, and the composition may really crystallise or unmix.", "cell": "Number 4 of 6. One cell's values scatter about the glass's.", "atoms_in_the_cell": {"Hf": 12, "La": 14, "O": 65, "Zr": 10}, "structure": {"method": "A learned potential's quench, last relaxed in r²SCAN+rVV10 by our DFT code.", "cubic_cell_side_angstrom": 11.334, "positions_angstrom": {"Hf": [[7.4, 8.32, 5.66], [5.68, 3.2, 7.25], [4.38, 10.34, 9.02], [3.49, 2.4, 10.23], [4.48, 6.25, 9.11], [1.72, 7.84, 4.08], [1.48, 8.55, 10.35], [7.64, 5.59, 7.36], [10.31, 4.39, 1.78], [1.83, 5.19, 10.87], [5.02, 4.06, 1.8], [7.75, 6.58, 0.17]], "La": [[10.72, 5.22, 5.22], [7.37, 5.62, 3.57], [9.66, 10.2, 10.54], [4.08, 10.34, 4.94], [6.61, 1.37, 10.47], [7.07, 0.08, 6.98], [10.12, 8.23, 2.58], [7.1, 9.96, 2.71], [2.0, 4.1, 7.46], [4.42, 6.13, 5.45], [0.5, 1.2, 4.63], [10.5, 8.61, 6.71], [4.24, 7.39, 1.31], [1.09, 11.32, 8.08]], "O": [[6.4, 10.05, 5.21], [8.06, 8.53, 10.73], [5.95, 4.85, 8.47], [11.15, 0.74, 2.5], [8.92, 1.18, 5.82], [6.38, 7.26, 7.29], [3.96, 3.54, 6.15], [2.53, 0.6, 1.85], [4.06, 0.39, 10.55], [4.84, 0.59, 3.29], [11.22, 7.56, 4.73], [9.67, 5.84, 3.08], [0.54, 6.73, 10.21], [8.85, 3.74, 5.35], [11.16, 6.37, 7.47], [6.01, 6.83, 10.47], [3.37, 3.29, 3.0], [9.45, 5.5, 0.09], [1.97, 5.71, 4.68], [8.2, 9.24, 7.47], [0.46, 0.29, 10.91], [3.22, 8.26, 5.23], [9.25, 4.44, 7.99], [3.36, 4.45, 9.56], [4.52, 10.95, 7.2], [3.37, 5.04, 0.95], [6.19, 11.21, 0.88], [0.11, 2.99, 6.35], [8.41, 6.67, 9.04], [3.01, 6.98, 10.49], [6.1, 3.29, 3.38], [1.1, 9.56, 3.17], [2.75, 9.54, 0.49], [3.34, 6.13, 7.52], [10.45, 2.74, 0.6], [6.05, 1.85, 5.62], [1.97, 2.03, 8.85], [2.17, 7.02, 2.37], [6.21, 7.41, 4.41], [6.6, 5.2, 1.24], [1.87, 3.03, 11.29], [8.81, 8.95, 4.39], [4.99, 2.72, 0.29], [4.71, 9.37, 2.46], [4.56, 5.69, 3.08], [8.04, 0.72, 3.21], [0.12, 9.03, 0.45], [10.47, 1.47, 8.66], [6.46, 4.73, 5.93], [2.48, 9.73, 9.02], [8.64, 6.62, 5.91], [0.73, 5.22, 1.2], [0.28, 10.64, 6.11], [2.75, 1.09, 5.12], [7.49, 2.29, 7.93], [8.87, 3.09, 2.64], [9.31, 10.33, 1.57], [0.38, 4.25, 9.51], [6.51, 10.52, 9.21], [4.87, 8.42, 9.01], [4.88, 2.17, 8.74], [7.81, 7.56, 1.9], [8.74, 0.96, 11.12], [0.34, 3.87, 3.33], [11.27, 9.29, 8.96]], "Zr": [[9.36, 1.16, 1.71], [2.1, 4.89, 2.78], [1.07, 10.72, 1.45], [0.21, 2.24, 10.36], [7.77, 2.34, 4.33], [6.95, 8.4, 9.05], [9.52, 2.55, 7.19], [10.35, 5.8, 9.21], [4.3, 2.2, 4.4], [4.23, 11.03, 1.35]]}}, "density": {"method": "The volume that VASP's r²SCAN+rVV10 gave after the learned potential's quench.", "known_error": "It was 4% from the measured density (root mean square) in 45 oxide glasses and dense films.", "g_per_cm3": 6.89}, "thermal_conductivity": {"method": "Calculated by the harmonic theory of Allen and Feldman, in r²SCAN+rVV10 without spin, by our plane-wave PAW DFT code. That relaxed the cell's atoms again at its volume, to 0.003 eV/Å, and found its force constants by perturbation theory, at 500 eV and Γ. They were interpolated to 4×4×4 wavevectors, with the long-ranged forces of the Born charges. A mode's diffusivity sums its couplings to the others by the heat flux, and we gave that sum's delta function a Gaussian's standard deviation of 0.98 meV, which is four spacings of the lower half of the modes. The modes have Bose–Einstein statistics, and the structure is frozen at every temperature. Anharmonicity, the long free paths of sound waves, any electrons' heat and a film's interfaces are left out.", "known_error": "It usually reads low, and it failed its check on films. For about 55 bulk oxide glasses at room temperature, it gave a median 0.8 of the measured value, and 0.65 to 1.1 for eight in ten. About a quarter of those were measured as diffusivities, which we multiplied by our own heat capacities. For 19 oxide and nitride films the median was 0.8 too, but that range was 0.5 to 1.6, and it predicted the changes between one laboratory's films no better than assuming none. In–Zn and In–Ga–Zn oxides read 0.45 to 0.75, and no oxide of Hf or Zr could be checked. Other temperatures are nearly unchecked, and the cold values can be much lower still, as Si₃N₄'s was at 100 K.", "at_300_k_w_per_m_k": 0.755, "along_x_y_and_z_at_300_k_w_per_m_k": [0.774, 0.743, 0.746], "by_temperature_w_per_m_k": {"100 K": 0.398, "150 K": 0.54, "200 K": 0.64, "250 K": 0.708, "300 K": 0.755, "400 K": 0.811, "500 K": 0.841, "600 K": 0.859}}, "dielectric_response": {"method": "Perturbation theory in r²SCAN+rVV10 by our DFT code, on a shifted 2×2×2 mesh, with the ions' part from the harmonic modes at Γ. One soft mode can dominate that part in a cell.", "known_error": "These weren't themselves checked against measurements. In 356 oxide cells both constants were a median 2% above those of a method in VASP, whose static constant erred by about 25% against measured oxides. That one was 1.6 to 1.8 times too high for five of nine films with much La or Zr, and only 0.4 to 0.6 of the four highest measured constants, those of Nb₂O₅, SrTa₂O₆, LaLuO₃ and a bismuth borate.", "electronic_dielectric_constant": 4.28, "static_dielectric_constant": 23.0, "mean_born_charges_e": {"Hf": 4.87, "La": 4.19, "O": -2.57, "Zr": 4.98}}, "run_times": ["r²SCAN+rVV10 relaxation, perturbation theory with a field and Allen–Feldman sums in our DFT code (101 atoms): 818 s on 16 vCPUs (AMD EPYC)."]}